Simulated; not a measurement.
{"formula": "Co2IrNb4Se12", "space_group": "C2/m", "property": "Mössbauer parameters", "of": {"nucleus": "193Ir"}, "method": {"name": "r²SCAN+rVV10", "program": "dft", "known_error": "These runs use's own PAW data, which differ from the ground state's."}, "notes": ["Spin–orbit coupling is left out, which can move the gradients at and beside Ir. In our tests it moved some heavy elements' by next to nothing, and Bi's in Bi₂Se₃ by over half."], "structure": {"cell": {"a": 13.176, "b": 3.372, "c": 19.182, "beta": 109.7}, "sites": [["Co", "4i", 0.2279, 0, 0.282], ["Ir", "2a", 0, 0, 0], ["Nb", "4i", 0.2586, 0, 0.5954], ["Nb", "4i", 0.3819, 0, 0.855], ["Se", "4i", 0.0412, 0, 0.8858], ["Se", "4i", 0.1283, 0, 0.4513], ["Se", "4i", 0.1925, 0, 0.0707], ["Se", "4i", 0.19, 0, 0.766], ["Se", "4i", 0.3776, 0, 0.3911], ["Se", "4i", 0.4025, 0, 0.7225]], "relaxed_in": "r²SCAN+rVV10", "starting_structure": "a calculated one from the Open Quantum Materials Database"}, "values": {"sites": {"Ir": {"isomer_shift_mm_per_s": -0.94, "quadrupole_splitting_mm_per_s": 4.94, "Vzz_1e21_V_per_m2": 30.7, "asymmetry": 0.53, "Vzz_axis": "along b"}}}, "ground_state": {"method": "r²SCAN+rVV10", "program": "dft", "energy_above_hull_meV_per_atom": 42, "magnetic_order": "none"}, "notes_on_the_results": {"notes": ["The parameters are for atoms at rest. Velocities are for the γ ray of 73 keV. The splitting has the sign of eQVzz, for the ground level's tabulated quadrupole moment Q of +751 mb (Stone, IAEA, INDC(NDS)-0833, 2021).", "By Löwdin's projections in the DFT code, Ir's d orbitals hold 7.95 electrons, and dxy + dx²−y² − (dxz + dyz)/2 − dz² is −0.26, with z along the axis of Vzz. These counts move charge from anions to cations, so they compare only between sites with like neighbours, and to about 0.03 electron. A positive imbalance makes Vzz more positive, but uneven p orbitals, which aren't counted, often outweigh it.", "The isomer shift is against Ir metal, from the density at the nucleus by a straight line that is fitted to the measured shifts of 7 sites. So few sites make the known error itself unsure, and five of them are complex ions, which we calculated in salts of our own choice."]}, "run_times": {"this_property": ["r²SCAN+rVV10 single point with electric field gradients (19 atoms, 480 k-points): 1.8 min on 16 vCPUs (Intel Xeon).", "r²SCAN+rVV10 single point with electric field gradients on a coarser k-mesh as a check (19 atoms, 216 k-points): 2.8 min on 4 vCPUs (Intel Xeon).", "r²SCAN+rVV10 single point (19 atoms, 216 k-points): 26 s on 16 vCPUs (AMD EPYC).", "Together these used 47 vCPU-minutes."]}}